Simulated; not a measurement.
{"formula": "Ba3Zr2VO9", "space_group": "C2/m", "property": "phonon spectrum", "method": {"name": "harmonic phonons by finite displacements in r²SCAN+U", "program": "The DFT code for the forces and phonopy 4.13 for the interpolation, with our own scripts for the force constants and sums", "known_error": "In our tests of r²SCAN on magnetic insulators, mostly with a U, the highest optical frequency at Γ, without any longitudinal shift, was typically 1% from the measured one and at worst 35% (17 crystals), and the entropy, which lacks the spins' part, up to 22% too low (4)."}, "notes": ["The force constants are from frozen waves at 8 distinct wavevectors, on a superlattice that is at least 11 Å across.", "Its magnetic state has less symmetry than its space group, as has any distortion that comes with it, which can split modes, and where it makes two kinds of one named point, the softer is listed.", "The LO–TO splitting is from Born charges and ε∞ found by perturbation theory with PBEsol+U, on the crystal as relaxed in PBEsol+U, with a U of 2.4 eV on V, so the longitudinal modes and the highest frequency are less sure than the rest.", "The optical frequencies at Γ are without the shift of the longitudinal modes.", "The sums over the modes are given whether or not the crystal survives to each temperature, and leave out anharmonicity, thermal expansion and the spins' part.", "An instability between the calculated wavevectors could be missed, as could a weak one to a uniform strain.", "The Debye temperature is that of a Debye spectrum with the same mean frequency, and can lie far from the usual one, which rests on the sound waves.", "The dispersion's lines are in the reciprocal axes of the conventional cell, and run from Γ up to the wave that doubles the primitive cell. A point with * is interpolated, which is least sure for the lowest branches, and can make a real mode imaginary. At ζ = 0 the longitudinal modes have their shift for that direction. The moments make some equivalent directions unlike. Each line is only one of those, and its indices don't say which.", "Wavevectors q are in the reciprocal axes of the conventional cell.", "The remaining notes are on the crystal's structure and ground state.", "r²SCAN+U can choose the wrong magnetic order, or give one to a crystal that really has none.", "A U can give moments to a compound with one d electron that really has none, as it does the metal SrVO₃, and VO₂, whose ions really pair.", "With a U, an order of the d orbitals can distort a crystal far more than it really does."], "caution": "Some of these results are doubtful; see the notes after them.", "structure": {"cell": {"a": 10.038, "b": 5.851, "c": 7.137, "beta": 90.82}, "sites": [["Ba", "2a", 0, 0, 0], ["Ba", "4i", 0.334, 0, 0.3362], ["Zr", "4i", 0.3341, 0, 0.826], ["V", "2c", 0, 0, 0.5], ["O", "2b", 0, 0.5, 0], ["O", "4e", 0.25, 0.25, 0], ["O", "4i", 0.1522, 0, 0.6569], ["O", "8j", 0.0844, 0.2442, 0.3409]], "relaxed_in": "r²SCAN+U (U = 1 eV on V)", "starting_structure": "a calculated one from the Alexandria database"}, "values": {"has_imaginary_modes": false, "highest_frequency_cm-1": 794, "optical_frequencies_at_gamma_cm-1": [91, 103, 104, 105, 105, 107, 128, 136, 139, 152, 156, 160, 161, 169, 170, 177, 202, 207, 245, 265, 266, 274, 278, 283, 291, 317, 330, 360, 369, 375, 379, 411, 430, 455, 473, 486, 488, 489, 521, 540, 745, 784], "highest_longitudinal_frequency_at_gamma_cm-1": 788, "frequencies_at_zone_boundary_cm-1": {"q = (0, 0, 1/2)": [71, 71, 74, 78, 97, 108, 112, 112, 116, 116, 119, 123, 159, 162, 169, 171, 171, 191, 207, 226, 226, 227, 250, 290, 295, 295, 297, 307, 319, 326, 365, 383, 388, 388, 416, 450, 457, 480, 488, 493, 521, 534, 696, 721, 793], "q = (1/2, 1/2, 0)": [78, 86, 87, 94, 97, 97, 100, 102, 103, 138, 154, 162, 182, 186, 194, 195, 210, 217, 223, 226, 231, 237, 247, 279, 300, 301, 306, 310, 313, 324, 337, 384, 405, 421, 426, 427, 462, 462, 480, 492, 501, 537, 716, 722, 764], "q = (1, 0, 0)": [80, 87, 91, 93, 95, 96, 96, 100, 107, 130, 152, 167, 171, 188, 193, 204, 205, 211, 218, 241, 241, 248, 277, 294, 298, 299, 304, 317, 321, 345, 345, 363, 371, 419, 425, 431, 474, 474, 478, 486, 508, 531, 722, 739, 754], "q = (1/2, 1/2, 1/2)": [86, 90, 91, 95, 98, 99, 100, 107, 127, 140, 146, 164, 176, 181, 183, 192, 199, 205, 218, 222, 233, 238, 275, 278, 284, 290, 291, 303, 312, 345, 350, 357, 381, 422, 439, 444, 460, 464, 475, 480, 502, 539, 689, 735, 769], "q = (1, 0, 1/2)": [86, 91, 92, 93, 97, 98, 99, 104, 134, 136, 141, 169, 175, 183, 194, 200, 204, 213, 222, 252, 263, 265, 273, 277, 281, 283, 295, 299, 312, 339, 341, 354, 357, 425, 426, 446, 467, 476, 486, 498, 501, 528, 720, 733, 748]}, "dispersion_cm-1": {"(ζ, 0, 0)": {"ζ = 0": [0, 0, 0, 93, 103, 104, 105, 105, 109, 136, 138, 143, 152, 160, 160, 169, 170, 177, 190, 207, 245, 261, 265, 274, 278, 283, 290, 317, 324, 360, 369, 369, 375, 411, 425, 430, 455, 480, 486, 489, 521, 525, 681, 745, 784], "ζ = 1/2*": [59, 62, 90, 97, 97, 99, 103, 104, 107, 149, 153, 155, 163, 175, 181, 185, 193, 205, 217, 224, 231, 240, 249, 266, 282, 293, 300, 314, 331, 358, 360, 371, 372, 419, 422, 435, 459, 467, 483, 491, 512, 533, 703, 741, 771], "ζ = 1": [80, 87, 91, 93, 95, 96, 96, 100, 107, 130, 152, 167, 171, 188, 193, 204, 205, 211, 218, 241, 241, 248, 277, 294, 298, 299, 304, 317, 321, 345, 345, 363, 371, 419, 425, 431, 474, 474, 478, 486, 508, 531, 722, 739, 754]}, "(0, ζ, 0)": {"ζ = 0": [0, 0, 0, 91, 103, 104, 105, 106, 107, 128, 139, 147, 155, 156, 161, 169, 169, 170, 177, 202, 245, 253, 266, 274, 278, 283, 291, 306, 330, 359, 369, 375, 379, 411, 429, 430, 455, 473, 488, 489, 519, 540, 650, 745, 784], "ζ = 1/2*": [73, 77, 89, 96, 97, 98, 101, 103, 112, 134, 162, 164, 173, 175, 182, 202, 216, 222, 225, 225, 230, 239, 270, 284, 284, 295, 301, 306, 308, 336, 363, 365, 393, 425, 434, 434, 458, 469, 477, 491, 492, 539, 691, 737, 769], "ζ = 1": [80, 87, 91, 93, 95, 96, 96, 100, 107, 130, 152, 167, 171, 188, 193, 204, 205, 211, 218, 241, 241, 248, 277, 294, 298, 299, 304, 317, 321, 345, 345, 363, 371, 419, 425, 431, 474, 474, 478, 486, 508, 531, 722, 739, 754]}, "(0, 0, ζ)": {"ζ = 0": [0, 0, 0, 94, 103, 104, 105, 105, 108, 132, 136, 146, 152, 160, 160, 169, 170, 175, 177, 207, 245, 259, 265, 274, 278, 283, 286, 317, 327, 360, 369, 375, 379, 403, 411, 439, 455, 483, 486, 489, 521, 535, 662, 745, 788], "ζ = 1/4*": [44, 45, 74, 91, 93, 96, 112, 113, 114, 128, 130, 138, 144, 149, 149, 178, 180, 190, 192, 219, 239, 255, 257, 258, 272, 287, 308, 320, 327, 339, 363, 383, 384, 395, 412, 446, 456, 482, 486, 492, 521, 535, 676, 736, 791], "ζ = 1/2": [71, 71, 74, 78, 97, 108, 112, 112, 116, 116, 119, 123, 159, 162, 169, 171, 171, 191, 207, 226, 226, 227, 250, 290, 295, 295, 297, 307, 319, 326, 365, 383, 388, 388, 416, 450, 457, 480, 488, 493, 521, 534, 696, 721, 793]}}, "density_of_states": {"bin_width_cm-1": 40, "percent_of_modes": [0, 3, 17, 6, 11, 10, 7, 10, 5, 4, 5, 7, 6, 2, 0, 0, 0, 2, 3, 2]}, "mean_frequency_cm-1": 295, "mean_frequency_by_element_cm-1": {"Ba": 107, "Zr": 230, "V": 292, "O": 372}, "debye_temperature_of_the_mean_frequency_K": 565, "widest_gap_cm-1": 105, "branch_groups": [{"branches": 42, "range_cm-1": [0, 544], "kinetic_energy_percent": {"O": 57, "Ba": 21, "Zr": 14}}, {"branches": 3, "range_cm-1": [649, 794], "kinetic_energy_percent": {"O": 96}}], "zero_point_energy_meV_per_atom": 54.8, "vibrational_free_energy_meV_per_atom": {"50 K": 55, "100 K": 53, "200 K": 41, "298 K": 21, "600 K": -79, "1000 K": -268}, "vibrational_entropy_J_per_K_mol_atoms": {"50 K": 1.6, "100 K": 6.3, "200 K": 15.8, "298 K": 23.4, "600 K": 39.0, "1000 K": 51.3}, "isochoric_heat_capacity_J_per_K_mol_atoms": {"50 K": 3.9, "100 K": 9.9, "200 K": 17.3, "298 K": 20.6, "600 K": 23.6, "1000 K": 24.4}, "isochoric_specific_heat_at_298_K_J_per_g_K": 0.391, "mean_on_site_force_constant_N_per_m": {"Ba": 109, "Zr": 342, "V": 300, "O": 157}, "rms_displacement_along_one_axis_at_298_K_Å": {"Ba": 0.077, "Zr": 0.056, "V": 0.06, "O": 0.084}, "rms_displacement_along_one_axis_at_0_K_Å": {"Ba": 0.035, "Zr": 0.031, "V": 0.037, "O": 0.059}, "rms_displacement_by_axis_at_298_K_Å": {"Ba": {"a": 0.077, "b": 0.076, "c": 0.077}, "Zr": {"a": 0.057, "b": 0.055, "c": 0.055}, "V": {"a": 0.059, "b": 0.061, "c": 0.061}, "O": {"a": 0.085, "b": 0.084, "c": 0.084}}}, "ground_state": {"method": "r²SCAN+U", "program": "dft", "energy_above_hull_meV_per_atom": 28, "magnetic_order": "antiferromagnetic"}, "notes_on_the_results": {"notes": ["The zone's boundary is listed only where a wave doubles the cell. The softest mode there has 74% of its kinetic energy on Ba and 19% on Zr. Ba moves furthest.", "The forces are those of its calculated antiferromagnetic order at 0 K.", "Its d or f orbitals are ordered, and how its modes split depends on which of their states the search found.", "The remaining notes are on the crystal's structure and ground state.", "The crystal's relaxation began in space group P-3m1 with 15 atoms in the primitive cell, and didn't keep that symmetry.", "The lowest calculated mixture of competing phases rests on the fitted energy of V, with which that metal's compounds are usually off by 0.1 eV for each of its atoms, and seldom by over 0.3. Alloys and other metal-rich compounds of V are left out in r²SCAN+U, and one of them might lower the mixture."]}, "run_times": {"this_property": ["r²SCAN+U single point, 232 runs (spin-polarised): from 45 s (30 atoms, 72 k-points) to 3.1 min (60 atoms, 36 k-points) on 16 vCPUs, summing to 7.8 h.", "PBEsol+U single point, 2 runs (30 atoms, 24 k-points, spin-polarised): 14 to 15 s each on 16 vCPUs (AMD EPYC).", "PBEsol+U search for the lowest filling of the orbitals (30 atoms, 8 k-points, spin-polarised, light settings): 1.8 min on 4 vCPUs (AMD EPYC).", "PBEsol+U relaxation, 2 runs (30 atoms, spin-polarised): 45 s (96 k-points, 2 steps) and 52 s (24 k-points, 11 steps) on 16 vCPUs (AMD EPYC).", "PBEsol+U single point with band energies, 4 runs (30 atoms, 96 k-points, spin-polarised): from 46 s (bands at 46 k-points) to 88 s (bands at 107 k-points) on 16 vCPUs (AMD EPYC), summing to 3.9 min.", "PBEsol+U DFPT permittivity and Born charges with their ground state (30 atoms, 60 k-points, further k-points of its own for the field's response, spin-polarised): 4.3 min on 16 vCPUs (AMD EPYC).", "phonopy, phonon spectrum and thermal properties from given force constants (15 atoms): 20 s on 4 vCPUs (Intel Xeon).", "phonopy, phonon density of states from given force constants (15 atoms): 8 s on 4 vCPUs (Intel Xeon).", "phonopy, phonon dispersion from given force constants (15 atoms): 1 s on 4 vCPUs (Intel Xeon).", "Together these used 127 vCPU-hours."]}}